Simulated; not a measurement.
{"material": "amorphous SiO₂/largely crystalline HfO₂ with an oxide layer of 75% Nb and 25% Th", "family": "dipole layers between amorphous silica and largely crystalline hafnia", "design": {"dopant": "Nb", "codopant": "Th", "share": 25}, "added_cations_1e14_per_cm2": {"Nb": 5.44, "Th": 1.81}, "method": "Learned potentials made this structure. NEP89 quenched the two films, and PET-MAD relaxed them, and then, with every mass set to 25 u, melted the middle of the stack at 5000 K, held it at 3200 K for 4.5 ps, cooled it to 1400 K in 9 ps and then to 100 K, and relaxed it. r²SCAN at 500 eV (PAW, Γ point, dipole correction) then relaxed it for up to 12 steps, towards 0.12 eV/Å. Atoms tagged 0 stayed where the potentials put them, and those tagged 2 moved as one body. The undoped stacks' and crystalline oxides' values were calculated beforehand in the DFT code, with the same PAW files. A threshold shift is the vacuum step of a blank, which is the same stack with a layer of HfO₂, less this stack's.", "check_against_measurements": "This method missed its check: for six elements, differences between mean shifts were 0.32 V off, where 0.25 was allowed and predicting no change gives 0.44. That supports a large change's direction, and not its size. The other quantities are unchecked. No measured shift was compared for Nb. No measured shift was compared for Th.", "limits": "There is no silicon channel, gate metal or fixed charge, and the layer was put at the interface by hand. The potentials have no explicit long-range electrostatics. PET-MAD's energies favour large dipoles more than r²SCAN's do, so it probably exaggerates differences between layers. The slab's free faces can set its gap. The melt's height is fixed by an assumed volume for each oxide, which the added thickness mostly repeats.", "note": "This is one small glass. Its step scatters from glass to glass by 0.6 to 1.2 V, depending on the layer, so only the mean of many is a prediction. A state's shares are as the DFT code divides it among the atoms, and another division would give other shares.", "zero_of_the_shifts": "The blank only adds HfO₂ to HfO₂, which should shift nothing, yet its vacuum step lies 0.26 ± 0.05 V from that of the stack with no layer, for an unknown cause. So the zero of these shifts is unsure by about that much, and those from the blank were mostly more negative than the measured ones. This layer's mean shift is negative from the blank and positive from the stack with no layer, so the calculation doesn't show which way it moves a threshold.", "threshold_shift_of_all_cells_V": {"mean": -0.131, "standard_error": 0.058, "cells": 126, "mean_from_the_stack_with_no_layer": 0.15}, "r2SCAN": {"vacuum_step_hafnia_less_silica_eV": -0.363, "slab_gap_eV": 3.196, "highest_filled_state_shares": {"Si": 0.0, "O": 0.94, "Hf": 0.05, "Nb": 0.0, "Th": 0.0}, "lowest_empty_state_shares": {"Si": 0.0, "O": 0.36, "Hf": 0.04, "Nb": 0.57, "Th": 0.03}, "threshold_shift_V": -1.181, "largest_force_left_eV_per_angstrom": 1.673, "dopants": {"Nb": {"effective_coordination_number": 4.38, "oxygen_bond_angstrom": 1.901, "share_of_its_oxygens_on_Si": 0.04, "share_of_its_oxygens_on_Hf": 0.52}, "Th": {"effective_coordination_number": 5.49, "oxygen_bond_angstrom": 2.319, "share_of_its_oxygens_on_Si": 0.09, "share_of_its_oxygens_on_Hf": 0.27}}, "Si_O_Si_bridges": 47, "oxygens_on_one_Si": 2, "O_O_bonds": 0}, "structure_from_the_learned_potentials": {"cell_angstrom": [10.5, 10.5, 30.0], "elements": "Si O Si Si Si O O O O Si O O Si O O O O O Si O O Si O O Si Si O Si O Si O O O O Si O O Si O Si O O O Si Si O Si Si Si O Si O O O Si O O O O O O O O Si O O O O O Si O O Hf O Hf O O O O O O Hf O O O Hf Hf O Hf O O Hf Hf Hf O O Hf O Hf O O Hf Hf Hf O Hf O O O Hf O O Hf Hf Hf O O O O O O Hf O O Hf O O O O O O O O O O Hf O O Hf Hf O O O O Nb O O O Th O Nb O O O O O O O Nb O Nb O O Nb Nb Th O O O O O", "tags": "000010011100010000011100110110011101101110000110110000111001101111001000221212122212212122222111211121122122221122122121122111222221111112111111111111111111111111111111111", "positions_angstrom": [[8.664, 9.329, 6.382], [10.185, 8.838, 6.321], [7.684, 6.596, 6.235], [7.259, 2.282, 8.661], [8.928, 8.533, 11.319], [2.057, 10.131, 6.303], [5.978, 1.662, 7.867], [2.738, 5.372, 11.318], [4.289, 7.372, 12.082], [2.818, 2.397, 9.2], [9.453, 3.037, 5.388], [3.985, 9.291, 7.778], [4.941, 5.082, 6.408], [10.214, 0.102, 9.398], [10.035, 4.465, 7.637], [1.264, 8.725, 8.367], [8.048, 9.364, 7.902], [1.68, 3.224, 8.434], [7.469, 8.053, 8.702], [3.556, 9.81, 12.722], [3.569, 7.286, 9.588], [1.991, 9.919, 12.38], [6.226, 5.941, 5.892], [8.746, 0.332, 5.772], [5.289, 4.367, 9.319], [3.938, 6.361, 10.886], [8.416, 2.32, 7.546], [9.193, 0.792, 10.472], [4.189, 3.189, 9.452], [5.539, 1.998, 6.321], [4.389, 0.881, 6.051], [0.525, 6.15, 12.484], [10.303, 8.205, 10.501], [7.83, 1.386, 9.873], [3.386, 0.126, 7.092], [2.225, 2.073, 10.657], [0.498, 4.879, 10.116], [2.026, 5.938, 6.256], [8.797, 10.135, 11.54], [4.761, 8.945, 12.018], [6.774, 3.714, 9.247], [6.88, 1.986, 5.399], [7.811, 8.13, 5.634], [4.512, 8.522, 9.079], [0.859, 4.606, 8.551], [10.046, 1.953, 11.208], [1.062, 2.11, 11.748], [1.22, 8.806, 6.745], [1.195, 5.025, 11.579], [5.192, 5.381, 10.568], [9.922, 4.499, 6.008], [8.8, 5.603, 5.613], [1.813, 5.718, 7.856], [5.887, 7.891, 8.561], [0.159, 7.47, 13.33], [1.052, 3.603, 12.453], [6.119, 9.048, 12.848], [4.932, 5.23, 8.012], [3.539, 5.602, 5.79], [1.838, 9.759, 10.76], [0.233, 0.698, 15.246], [0.9, 5.006, 5.492], [4.833, 9.394, 10.432], [0.684, 9.323, 9.719], [7.787, 8.011, 10.298], [9.119, 7.886, 12.819], [4.967, 3.49, 6.097], [1.839, 7.519, 6.002], [1.129, 8.743, 13.087], [8.409, 1.913, 5.974], [7.998, 6.759, 7.85], [3.024, 1.074, 8.336], [6.131, 5.282, 23.086], [7.243, 3.532, 22.796], [4.193, 0.046, 20.516], [9.964, 0.03, 22.598], [10.497, 8.899, 16.97], [7.574, 1.783, 24.61], [8.19, 3.478, 19.028], [4.765, 1.78, 24.562], [9.963, 3.525, 22.594], [3.467, 0.029, 24.185], [0.555, 3.599, 19.11], [1.995, 0.029, 22.793], [7.244, 0.034, 22.796], [4.659, 0.076, 17.237], [0.879, 1.779, 23.075], [5.841, 5.286, 20.946], [0.881, 8.779, 23.077], [2.323, 8.78, 24.607], [2.322, 1.782, 24.601], [8.719, 3.53, 24.183], [0.881, 5.278, 23.076], [9.617, 3.458, 20.519], [8.632, 5.266, 20.72], [8.315, 10.156, 15.636], [6.132, 8.784, 23.084], [2.215, 4.044, 15.701], [9.718, 7.078, 20.468], [7.027, 5.309, 17.228], [4.715, 0.032, 22.602], [4.389, 7.121, 20.614], [1.751, 5.217, 19.127], [8.718, 0.032, 24.184], [7.576, 5.281, 24.612], [1.718, 1.786, 19.16], [10.017, 1.78, 24.554], [4.765, 5.281, 24.56], [1.993, 7.029, 22.794], [6.129, 1.783, 23.085], [3.816, 1.792, 16.406], [3.227, 0.48, 18.67], [3.468, 7.029, 24.186], [3.465, 3.529, 24.185], [9.712, 10.408, 20.478], [9.962, 7.028, 22.594], [4.765, 8.779, 24.557], [5.727, 0.111, 15.263], [2.322, 5.279, 24.606], [0.585, 1.724, 20.922], [5.808, 1.822, 20.937], [8.721, 7.03, 24.185], [7.575, 8.786, 24.611], [8.56, 1.675, 20.711], [4.419, 3.55, 20.48], [3.3, 5.369, 20.441], [4.714, 7.03, 22.601], [10.017, 5.278, 24.551], [4.714, 3.53, 22.602], [1.994, 3.531, 22.789], [10.017, 8.775, 24.553], [0.989, 1.938, 17.171], [0.468, 8.728, 20.925], [5.446, 7.001, 18.885], [3.324, 8.738, 20.416], [7.031, 8.765, 19.233], [0.692, 5.501, 20.888], [7.243, 7.033, 22.801], [7.054, 1.78, 19.306], [7.106, 5.217, 19.276], [8.374, 7.42, 16.317], [8.491, 8.788, 20.717], [5.245, 4.139, 15.818], [0.238, 6.478, 18.418], [7.22, 1.211, 15.699], [5.69, 3.528, 18.977], [8.22, 10.446, 18.796], [7.162, 6.001, 14.367], [0.244, 3.01, 15.398], [3.428, 8.937, 16.977], [4.392, 7.393, 17.154], [4.946, 7.099, 15.459], [8.127, 7.048, 19.022], [3.22, 1.89, 20.713], [6.021, 8.82, 17.204], [0.277, 7.03, 14.877], [0.333, 0.262, 18.802], [5.636, 10.484, 19.111], [10.08, 0.359, 16.925], [8.923, 1.884, 16.745], [7.328, 4.668, 15.55], [3.032, 3.508, 18.607], [7.468, 2.805, 14.696], [10.087, 7.167, 16.663], [3.736, 3.58, 16.678], [6.79, 8.361, 14.877], [9.321, 4.647, 15.786], [6.352, 1.534, 17.31], [3.108, 6.044, 17.659], [1.417, 0.91, 12.783], [5.869, 8.68, 20.941]]}, "structure_after_r2SCAN": {"cell_angstrom": [10.5, 10.5, 30.0], "elements": "Si O Si Si Si O O O O Si O O Si O O O O O Si O O Si O O Si Si O Si O Si O O O O Si O O Si O Si O O O Si Si O Si Si Si O Si O O O Si O O O O O O O O Si O O O O O Si O O Hf O Hf O O O O O O Hf O O O Hf Hf O Hf O O Hf Hf Hf O O Hf O Hf O O Hf Hf Hf O Hf O O O Hf O O Hf Hf Hf O O O O O O Hf O O Hf O O O O O O O O O O Hf O O Hf Hf O O O O Nb O O O Th O Nb O O O O O O O Nb O Nb O O Nb Nb Th O O O O O", "tags": "000010011100010000011100110110011101101110000110110000111001101111001000221212122212212122222111211121122122221122122121122111222221111112111111111111111111111111111111111", "positions_angstrom": [[8.664, 9.329, 6.382], [10.185, 8.838, 6.321], [7.684, 6.596, 6.235], [7.259, 2.282, 8.661], [8.907, 8.572, 11.274], [2.057, 10.131, 6.303], [5.978, 1.662, 7.867], [2.746, 5.528, 11.437], [4.486, 7.473, 12.042], [2.798, 2.384, 9.224], [9.453, 3.037, 5.388], [3.985, 9.291, 7.778], [4.941, 5.082, 6.408], [10.22, 0.149, 9.383], [10.035, 4.465, 7.637], [1.264, 8.725, 8.367], [8.048, 9.364, 7.902], [1.68, 3.224, 8.434], [7.469, 8.053, 8.702], [3.509, 9.822, 12.679], [3.58, 7.294, 9.611], [1.955, 9.908, 12.338], [6.226, 5.941, 5.892], [8.746, 0.332, 5.772], [5.269, 4.359, 9.321], [4.004, 6.423, 10.928], [8.416, 2.32, 7.546], [9.21, 0.837, 10.472], [4.165, 3.188, 9.475], [5.539, 1.998, 6.321], [4.389, 0.881, 6.051], [0.457, 6.054, 12.624], [10.263, 8.224, 10.428], [7.834, 1.405, 9.875], [3.386, 0.126, 7.092], [2.186, 2.092, 10.681], [0.561, 4.928, 10.128], [2.026, 5.938, 6.256], [8.834, 10.17, 11.526], [4.78, 9.103, 11.948], [6.756, 3.71, 9.235], [6.88, 1.986, 5.399], [7.811, 8.13, 5.634], [4.512, 8.522, 9.079], [0.859, 4.606, 8.551], [10.05, 2.017, 11.198], [1.05, 2.11, 11.804], [1.22, 8.806, 6.745], [1.225, 5.064, 11.602], [5.184, 5.365, 10.576], [9.922, 4.499, 6.008], [8.8, 5.603, 5.613], [1.813, 5.718, 7.856], [5.887, 7.891, 8.561], [0.074, 7.502, 13.314], [1.073, 3.636, 12.473], [6.076, 9.49, 12.788], [4.932, 5.23, 8.012], [3.539, 5.602, 5.79], [1.828, 9.749, 10.725], [-0.497, 1.952, 14.539], [0.9, 5.006, 5.492], [4.801, 9.482, 10.358], [0.662, 9.349, 9.693], [7.747, 8.039, 10.295], [9.1, 7.865, 12.713], [4.967, 3.49, 6.097], [1.839, 7.519, 6.002], [1.107, 8.716, 13.038], [8.409, 1.913, 5.974], [7.998, 6.759, 7.85], [3.024, 1.074, 8.336], [5.022, 6.164, 22.734], [6.134, 4.414, 22.443], [3.106, 0.939, 20.137], [8.855, 0.912, 22.246], [10.325, 9.954, 16.168], [6.464, 2.665, 24.257], [7.051, 4.354, 18.714], [3.656, 2.661, 24.209], [8.854, 4.407, 22.241], [2.358, 0.911, 23.832], [-0.549, 4.489, 18.663], [0.886, 0.91, 22.44], [6.135, 0.916, 22.444], [3.835, 0.944, 16.879], [-0.23, 2.661, 22.722], [4.753, 6.094, 20.572], [-0.228, 9.661, 22.725], [1.214, 9.662, 24.255], [1.213, 2.664, 24.248], [7.61, 4.411, 23.83], [-0.228, 6.16, 22.724], [8.561, 4.377, 20.15], [7.533, 6.151, 20.343], [7.789, 10.914, 15.348], [5.023, 9.665, 22.732], [1.836, 5.011, 15.692], [8.616, 8.001, 20.161], [6.39, 6.344, 16.866], [3.606, 0.914, 22.249], [3.297, 8.007, 20.255], [0.68, 6.1, 18.886], [7.609, 0.914, 23.832], [6.466, 6.162, 24.259], [0.694, 2.673, 18.771], [8.908, 2.662, 24.202], [3.656, 6.163, 24.208], [0.884, 7.911, 22.441], [5.02, 2.664, 22.733], [3.123, 2.617, 16.02], [2.27, 1.413, 18.276], [2.358, 7.91, 23.833], [2.356, 4.411, 23.832], [8.722, 11.332, 20.085], [8.853, 7.91, 22.242], [3.656, 9.661, 24.205], [5.143, 0.761, 15.028], [1.213, 6.161, 24.254], [-0.479, 2.59, 20.522], [4.73, 2.815, 20.537], [7.612, 7.912, 23.833], [6.466, 9.668, 24.259], [7.528, 2.591, 20.412], [3.333, 4.436, 20.084], [2.191, 6.272, 20.195], [3.605, 7.912, 22.249], [8.908, 6.159, 24.198], [3.605, 4.412, 22.25], [0.885, 4.413, 22.437], [8.908, 9.657, 24.201], [0.333, 2.797, 16.707], [-0.577, 9.642, 20.565], [4.326, 7.694, 18.533], [2.263, 9.623, 19.962], [6.018, 9.702, 19.033], [-0.454, 6.258, 20.587], [6.134, 7.915, 22.449], [6.065, 2.612, 19.002], [6.041, 6.147, 18.904], [8.207, 8.311, 16.118], [7.46, 9.704, 20.492], [4.611, 4.984, 15.606], [-0.694, 7.633, 18.345], [6.575, 2.0, 15.429], [4.426, 4.492, 18.338], [7.147, 11.338, 18.635], [6.54, 6.848, 14.125], [-0.078, 4.14, 14.953], [2.611, 9.926, 16.413], [3.346, 8.294, 16.859], [4.134, 7.777, 15.346], [7.02, 7.977, 18.784], [2.132, 2.758, 20.373], [5.124, 9.602, 17.058], [0.025, 7.208, 14.912], [-0.691, 1.168, 18.309], [4.621, 11.387, 18.82], [9.505, 1.344, 16.227], [8.194, 2.672, 16.407], [6.642, 5.459, 15.266], [1.96, 4.463, 18.405], [6.528, 3.523, 14.362], [9.923, 8.241, 16.488], [3.294, 4.333, 16.657], [6.185, 9.029, 14.985], [8.538, 5.185, 15.406], [5.587, 2.379, 16.978], [1.755, 7.292, 17.429], [1.374, 0.866, 12.767], [4.756, 9.536, 20.619]]}, "run_times": ["melt and quench of 2 cells with the learned potential PET-MAD, 64 runs (171 atoms): 2,318 to 5,538 s each on 4 vCPUs (AMD EPYC, Intel Xeon).", "r²SCAN relaxation, 128 runs (171 atoms): 137 to 704 s each on 16 vCPUs (AMD EPYC, Intel Xeon).", "HSE06 single point, 4 runs (171 atoms): 494 to 1,164 s each on 16 vCPUs (AMD EPYC, Intel Xeon)."]}